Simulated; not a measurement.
{"formula": "TiRu5Ga4", "space_group": "P4/mmm", "property": "Mössbauer parameters", "of": {"nucleus": "99Ru"}, "method": {"name": "r²SCAN", "program": "dft", "known_error": "In our tests its isomer shifts missed 11 measured ones by 0.06 mm/s on average, of a range of 1.9."}, "notes": ["The parameters are for atoms at rest. Velocities are for the γ ray of 89.4 keV. The coupling is eQVzz, for the excited level's tabulated quadrupole moment Q of +231 mb (Stone, IAEA, INDC(NDS)-0833, 2021). A site's number counts its element's sites in the structure's order.", "The hyperfine field rests on the calculated magnetic order, leaves out its orbital and dipolar parts, which can be as large, and isn't given as a value. In our tests on two oxides, with parallel spins, it was 0.9 and 2.9 times the measured one.", "The isomer shift is against Ru metal, from the density at the nucleus by a straight line that is fitted to the measured shifts of 11 sites. Four of those are complex ions, which we calculated in salts of our own choice. We haven't compared this nucleus's calculated couplings with measured ones.", "The gradients are those of the magnetic state, whose order, uneven filling of the orbitals or slight distortion can give a site a gradient or an asymmetry that the structure's symmetry forbids."], "caution": "The crystal's structure or ground state is in some doubt; see the notes after the results.", "values": {"sites": {"Ru1": {"isomer_shift_mm_per_s": -0.6, "quadrupole_coupling_mm_per_s": -0.1, "Vzz_1e21_V_per_m2": -1.27, "asymmetry": 0, "Vzz_axis": "along c", "contact_hyperfine_field_T": null}, "Ru2": {"isomer_shift_mm_per_s": -0.29, "quadrupole_coupling_mm_per_s": -0.12, "Vzz_1e21_V_per_m2": -1.5, "asymmetry": 0, "Vzz_axis": "along c", "contact_hyperfine_field_T": null}, "Ru3": {"isomer_shift_mm_per_s": -0.58, "quadrupole_coupling_mm_per_s": -0.1, "Vzz_1e21_V_per_m2": -1.24, "asymmetry": 0, "Vzz_axis": "along c", "contact_hyperfine_field_T": null}}, "mean_isomer_shift_mm_per_s": -0.47}, "structure": {"cell": {"a": 3.026, "c": 14.93}, "sites": [["Ti", "1a", 0, 0, 0], ["Ru", "1d", 0.5, 0.5, 0.5], ["Ru", "2h", 0.5, 0.5, 0.1015], ["Ru", "2h", 0.5, 0.5, 0.3002], ["Ga", "2g", 0, 0, 0.2011], ["Ga", "2g", 0, 0, 0.3999]], "relaxed_in": "r²SCAN", "starting_structure": "a calculated one from the Alexandria database"}, "ground_state": {"method": "r²SCAN", "program": "dft", "energy_above_hull_meV_per_atom": 40, "magnetic_order": "ferromagnetic", "kind_of_order_is_decided_in_this_method": false}, "notes_on_the_results": {"notes": ["At Ru1 the calculation gives a contact hyperfine field of −4.5 T, counted as positive along the crystal's net spin moment.", "At Ru2 the calculation gives a contact hyperfine field of −0.2 T, counted as positive along the crystal's net spin moment.", "At Ru3 the calculation gives a contact hyperfine field of −2.9 T, counted as positive along the crystal's net spin moment.", "By Löwdin's projections, Ru1's d orbitals hold 7.53 electrons, and dxy + dx²−y² − (dxz + dyz)/2 − dz² is −0.03, with z along the axis of Vzz; Ru2's d orbitals hold 7.48 electrons, and dxy + dx²−y² − (dxz + dyz)/2 − dz² is −0.02, with z along the axis of Vzz; Ru3's d orbitals hold 7.52 electrons, and dxy + dx²−y² − (dxz + dyz)/2 − dz² is 0.00, with z along the axis of Vzz. These counts move charge from anions to cations, so they compare only between sites with like neighbours, and to about 0.03 electron. A positive imbalance makes Vzz more positive, but uneven p orbitals, which aren't counted, often outweigh it.", "The remaining notes are on the crystal's structure and ground state.", "The magnetic order is undecided, since the lowest states are too close to rank with confidence. DFT often gives a metal weak moments that the real one lacks, so this one's may not be real."]}, "run_times": {"this_property": ["r²SCAN single point with electric field gradients, 2 runs (10 atoms, spin-polarised): 56 s (1,350 k-points) and 78 s (2,888 k-points) on 16 vCPUs (AMD EPYC).", "r²SCAN single point (10 atoms, 676 k-points, spin-polarised): 34 s on 16 vCPUs (AMD EPYC).", "Together these used 45 vCPU-minutes."]}}